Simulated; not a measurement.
{"series": "On fluorides and fluorinated surfaces, Zn(C₂H₅)₂ hands one C₂H₅ to a metal atom, and leaves with one of the surface's halogen atoms", "what_changes": "the surface", "about": "These values are gathered from the members' own records, and the series may have further members that aren't given here. A pair of members is compared in the methods that have both. The methods disagree on it if two put it in opposite orders, each by more than any stated margin, and it's otherwise too close to tell if one is within that margin. Signs are counted likewise. A percentage is null where the mean size is within the margin. Agreement between methods doesn't show that they're right.", "quantities": [{"quantity": "the barrier from the lowest earlier minimum on the surface to the saddle, in eV", "methods_and_checks": ["A model of a step in thermal atomic layer etching. Materials and reagents are varied systematically, so this pair needn't be a known or workable etch. A star marks what is bound to the surface. Each gas is the one written molecule, though some would condense or form dimers, as those of Al and Ga do strongly. Plane-wave PAW DFT on slabs in the DFT code, with no zero-point terms. A learned potential proposed the structures, r²SCAN+rVV10 converged them, and any other method is a single point on those. This sort missed our check against the temperatures at which chlorosilanes begin to exchange Cl for F on fluoride powders, which tests only an order. Over 14 cases, the path's highest point over the free reagent in r²SCAN+rVV10 put 16 of 22 like pairs (73%) in the measured order, where the mark was 75% and chance gives 50%. No other reagent or sort of surface was tested. Si(CH₃)₄, which doesn't react, lay above SiCl₄ on 5 of the 5 fluorides that have both values, where the mark was 5 of 6. No single step's measured barrier was found. RPBE has no dispersion term, so can put a state that dispersion binds, as it does a large adsorbed molecule, far too high. The methods' agreement is therefore also counted without it. A search with twice the effort and another seed led DFT to a highest saddle or a product over 0.1 eV lower in 8 of 28 repeated cases (by up to 1.19 eV), and to another sort of outcome in 3. On bare oxides alone, it found a lower one in 4 of 7. "]}, {"quantity": "the largest rise on the whole way from the reactants to the products, any desorption included, in eV", "methods_and_checks": ["A model of a step in thermal atomic layer etching. Materials and reagents are varied systematically, so this pair needn't be a known or workable etch. A star marks what is bound to the surface. Each gas is the one written molecule, though some would condense or form dimers, as those of Al and Ga do strongly. Plane-wave PAW DFT on slabs in the DFT code, with no zero-point terms. A learned potential proposed the structures, r²SCAN+rVV10 converged them, and any other method is a single point on those. This sort missed our check against the temperatures at which chlorosilanes begin to exchange Cl for F on fluoride powders, which tests only an order. Over 14 cases, the path's highest point over the free reagent in r²SCAN+rVV10 put 16 of 22 like pairs (73%) in the measured order, where the mark was 75% and chance gives 50%. No other reagent or sort of surface was tested. Si(CH₃)₄, which doesn't react, lay above SiCl₄ on 5 of the 5 fluorides that have both values, where the mark was 5 of 6. No single step's measured barrier was found. RPBE has no dispersion term, so can put a state that dispersion binds, as it does a large adsorbed molecule, far too high. The methods' agreement is therefore also counted without it. A search with twice the effort and another seed led DFT to a highest saddle or a product over 0.1 eV lower in 8 of 28 repeated cases (by up to 1.19 eV), and to another sort of outcome in 3. On bare oxides alone, it found a lower one in 4 of 7. "]}, {"quantity": "the saddle's energy from the gas, in eV", "methods_and_checks": ["A model of a step in thermal atomic layer etching. Materials and reagents are varied systematically, so this pair needn't be a known or workable etch. A star marks what is bound to the surface. Each gas is the one written molecule, though some would condense or form dimers, as those of Al and Ga do strongly. Plane-wave PAW DFT on slabs in the DFT code, with no zero-point terms. A learned potential proposed the structures, r²SCAN+rVV10 converged them, and any other method is a single point on those. This sort missed our check against the temperatures at which chlorosilanes begin to exchange Cl for F on fluoride powders, which tests only an order. Over 14 cases, the path's highest point over the free reagent in r²SCAN+rVV10 put 16 of 22 like pairs (73%) in the measured order, where the mark was 75% and chance gives 50%. No other reagent or sort of surface was tested. Si(CH₃)₄, which doesn't react, lay above SiCl₄ on 5 of the 5 fluorides that have both values, where the mark was 5 of 6. No single step's measured barrier was found. RPBE has no dispersion term, so can put a state that dispersion binds, as it does a large adsorbed molecule, far too high. The methods' agreement is therefore also counted without it. A search with twice the effort and another seed led DFT to a highest saddle or a product over 0.1 eV lower in 8 of 28 repeated cases (by up to 1.19 eV), and to another sort of outcome in 3. On bare oxides alone, it found a lower one in 4 of 7. "]}, {"quantity": "the adsorption energy, in eV", "methods_and_checks": ["A model of a step in thermal atomic layer etching. Materials and reagents are varied systematically, so this pair needn't be a known or workable etch. A star marks what is bound to the surface. Each gas is the one written molecule, though some would condense or form dimers, as those of Al and Ga do strongly. Plane-wave PAW DFT on slabs in the DFT code, with no zero-point terms. A learned potential proposed the structures, r²SCAN+rVV10 converged them, and any other method is a single point on those. This sort missed our check against the temperatures at which chlorosilanes begin to exchange Cl for F on fluoride powders, which tests only an order. Over 14 cases, the path's highest point over the free reagent in r²SCAN+rVV10 put 16 of 22 like pairs (73%) in the measured order, where the mark was 75% and chance gives 50%. No other reagent or sort of surface was tested. Si(CH₃)₄, which doesn't react, lay above SiCl₄ on 5 of the 5 fluorides that have both values, where the mark was 5 of 6. No single step's measured barrier was found. RPBE has no dispersion term, so can put a state that dispersion binds, as it does a large adsorbed molecule, far too high. The methods' agreement is therefore also counted without it. A search with twice the effort and another seed led DFT to a highest saddle or a product over 0.1 eV lower in 8 of 28 repeated cases (by up to 1.19 eV), and to another sort of outcome in 3. On bare oxides alone, it found a lower one in 4 of 7. "], "members": [{"member": "HfF₄(100)", "note": "F* + Zn(C₂H₅)₂ → C₂H₅* + ZnF(C₂H₅). Its own record lists a doubt.", "r²SCAN+rVV10": -0.88, "HSE06-D3(BJ)": -0.79, "rev-vdW-DF2": -0.58, "RPBE": 0.45, "ωB97M-V": -0.84}, {"member": "LaF₃(0001)", "note": "F* + Zn(C₂H₅)₂ → C₂H₅* + ZnF(C₂H₅). Its own record lists a doubt.", "r²SCAN+rVV10": -0.82, "HSE06-D3(BJ)": -0.84, "rev-vdW-DF2": -0.52, "RPBE": 0.47, "ωB97M-V": -0.8}, {"member": "LiF(100)", "note": "F* + Zn(C₂H₅)₂ → C₂H₅* + ZnF(C₂H₅). Its own record lists a doubt.", "r²SCAN+rVV10": -0.51, "HSE06-D3(BJ)": -0.72, "rev-vdW-DF2": -0.33, "RPBE": 0.41, "ωB97M-V": -0.47}, {"member": "ZnF₂(110)", "note": "F* + Zn(C₂H₅)₂ → C₂H₅* + ZnF(C₂H₅).", "r²SCAN+rVV10": -1.16, "HSE06-D3(BJ)": -0.93, "rev-vdW-DF2": -0.72, "RPBE": 0.62, "ωB97M-V": -1.03}, {"member": "amorphous AlF₃", "note": "F* + Zn(C₂H₅)₂ → C₂H₅* + ZnF(C₂H₅). Its own record lists a doubt.", "r²SCAN+rVV10": -1.04, "HSE06-D3(BJ)": -0.97, "rev-vdW-DF2": -0.72, "RPBE": 0.28, "ωB97M-V": -0.98}, {"member": "amorphous AlOF", "note": "No reliable value was found."}, {"member": "amorphous Al₂O₃ with 7.2 F per nm²", "note": "F* + Zn(C₂H₅)₂ → C₂H₅* + ZnF(C₂H₅). It's on the prepared surface, which can rebuild to a lower form. Its own record lists a doubt. ", "r²SCAN+rVV10": -0.83, "HSE06-D3(BJ)": -0.84, "rev-vdW-DF2": -0.61, "RPBE": 0.39, "ωB97M-V": -0.85}, {"member": "amorphous HfF₄", "note": "F* + Zn(C₂H₅)₂ → C₂H₅* + ZnF(C₂H₅). Its own record lists a doubt.", "r²SCAN+rVV10": -0.95, "HSE06-D3(BJ)": -0.85, "rev-vdW-DF2": -0.63, "RPBE": 0.3, "ωB97M-V": -0.88}, {"member": "amorphous HfO₂ with 6.7 F per nm²", "note": "F* + Zn(C₂H₅)₂ → C₂H₅* + ZnF(C₂H₅). The whole face can rebuild to a lower form. Its starting surface lies 0.2 eV above its lowest form. Its own record lists a doubt.", "r²SCAN+rVV10": -1.21, "HSE06-D3(BJ)": -1.27, "rev-vdW-DF2": -0.79, "RPBE": 0.5, "ωB97M-V": -1.15}, {"member": "fluorinated monoclinic HfO₂(-111), with 18.3 F per nm²", "note": "F* + Zn(C₂H₅)₂ → C₂H₅* + ZnF(C₂H₅). It's on the prepared surface, which can rebuild to a lower form. Its own record lists a doubt.", "r²SCAN+rVV10": -0.66, "HSE06-D3(BJ)": -0.73, "rev-vdW-DF2": -0.43, "RPBE": 0.69, "ωB97M-V": -0.63}, {"member": "fluorinated monoclinic ZrO₂(-111), with 18.0 F per nm²", "note": "F* + Zn(C₂H₅)₂ → C₂H₅* + ZnF(C₂H₅). It's on the prepared surface, which can rebuild to a lower form. Its own record lists a doubt.", "r²SCAN+rVV10": -0.6, "HSE06-D3(BJ)": -0.65, "rev-vdW-DF2": -0.4, "RPBE": 0.53}, {"member": "fluorinated wurtzite ZnO(10-10), with 11.9 F per nm²", "note": "F* + Zn(C₂H₅)₂ → C₂H₅* + ZnF(C₂H₅). The gas is bound as an adduct, by its Zn to the surface's F. It's on the prepared surface, which can rebuild to a lower form. The gap all but closes on the way. Its own record lists a doubt. In the adsorbed complex, from which the barrier counts, a C₂H₅ bridges to Zn134, which has moved 1.9 Å from its site and let go of O118. ", "r²SCAN+rVV10": -1.1, "HSE06-D3(BJ)": -0.95, "rev-vdW-DF2": -0.82, "RPBE": 0.05}, {"member": "fluorinated α-Al₂O₃(0001), with 10.2 F per nm²", "note": "F* + Zn(C₂H₅)₂ → C₂H₅* + ZnF(C₂H₅). It's on the prepared surface, which can rebuild to a lower form. Its own record lists a doubt.", "r²SCAN+rVV10": -0.81, "HSE06-D3(BJ)": -0.77, "rev-vdW-DF2": -0.51, "RPBE": 0.5, "ωB97M-V": -0.74}, {"member": "fluorinated α-Al₂O₃(0001), with 15.3 F per nm²", "note": "F* + Zn(C₂H₅)₂ → C₂H₅* + ZnF(C₂H₅). Its own record lists a doubt.", "r²SCAN+rVV10": -0.41, "HSE06-D3(BJ)": -0.51, "rev-vdW-DF2": -0.34, "RPBE": 0.26, "ωB97M-V": -0.43}, {"member": "fluorinated β-Ga₂O₃(010), with 11.6 F per nm²", "note": "No reliable value was found."}, {"member": "α-AlF₃(01-12) at its fivefold site", "note": "F* + Zn(C₂H₅)₂ → C₂H₅* + ZnF(C₂H₅). The gas is bound as an adduct, by its Zn to the surface's F. Its own record lists a doubt.", "r²SCAN+rVV10": -1.43, "HSE06-D3(BJ)": -1.22, "rev-vdW-DF2": -0.98, "RPBE": 0.47, "ωB97M-V": -1.32}, {"member": "α-AlF₃(01-12) at its sixfold site", "note": "F* + Zn(C₂H₅)₂ → C₂H₅* + ZnF(C₂H₅).", "r²SCAN+rVV10": -1.41, "HSE06-D3(BJ)": -1.21, "rev-vdW-DF2": -0.99, "RPBE": 0.41, "ωB97M-V": -1.31}, {"member": "α-AlF₃(01-12) with one added AlF₃ unit", "note": "F* + Zn(C₂H₅)₂ → C₂H₅* + ZnF(C₂H₅). The gas is bound as an adduct, by its Zn to the surface's F. Its own record lists a doubt.", "r²SCAN+rVV10": -1.37, "HSE06-D3(BJ)": -1.17, "rev-vdW-DF2": -0.92, "RPBE": 0.54, "ωB97M-V": -1.27}, {"member": "β-ZrF₄(-111)", "note": "F* + Zn(C₂H₅)₂ → C₂H₅* + ZnF(C₂H₅). Its own record lists a doubt.", "r²SCAN+rVV10": -0.64, "HSE06-D3(BJ)": -0.68, "rev-vdW-DF2": -0.46, "RPBE": 0.42, "ωB97M-V": -0.62}, {"member": "β-ZrF₄(100)", "note": "F* + Zn(C₂H₅)₂ → C₂H₅* + ZnF(C₂H₅). The gas is bound as an adduct, by its Zn to the surface's F.", "r²SCAN+rVV10": -0.82, "HSE06-D3(BJ)": -0.71, "rev-vdW-DF2": -0.49, "RPBE": 0.52, "ωB97M-V": -0.74}, {"member": "β-ZrF₄(100) with one added ZrF₄ unit", "note": "F* + Zn(C₂H₅)₂ → C₂H₅* + ZnF(C₂H₅). Its starting surface lies 0.1 eV above its lowest form. Its own record lists a doubt.", "r²SCAN+rVV10": -0.82, "HSE06-D3(BJ)": -0.79, "rev-vdW-DF2": -0.54, "RPBE": 0.34, "ωB97M-V": -0.72}], "agreement": {"margin": 0.03, "all methods but RPBE": {"on_each_member's_sign": {"agree": 19, "disagree": 0}, "on_each_pair's_order": {"agree": 137, "disagree": 9, "too_close_to_tell": 25}}, "all methods": {"on_each_member's_sign": {"agree": 0, "disagree": 19}, "on_each_pair's_order": {"agree": 60, "disagree": 77, "too_close_to_tell": 34}}, "HSE06-D3(BJ) against r²SCAN+rVV10": {"on_each_member's_sign": {"agree": 19, "disagree": 0}, "on_each_pair's_order": {"agree": 140, "disagree": 8, "too_close_to_tell": 23}, "mean_difference": 0.0458, "mean_absolute_difference_as_percent_of_the_mean_size": 11.4, "mean_absolute_difference_in_changes_between_members_as_percent_of_their_mean_size": 40.5}, "rev-vdW-DF2 against r²SCAN+rVV10": {"on_each_member's_sign": {"agree": 19, "disagree": 0}, "on_each_pair's_order": {"agree": 151, "disagree": 1, "too_close_to_tell": 19}, "mean_difference": 0.299, "mean_absolute_difference_as_percent_of_the_mean_size": 32.6, "mean_absolute_difference_in_changes_between_members_as_percent_of_their_mean_size": 34.6}, "ωB97M-V against r²SCAN+rVV10": {"on_each_member's_sign": {"agree": 17, "disagree": 0}, "on_each_pair's_order": {"agree": 122, "disagree": 0, "too_close_to_tell": 14}, "mean_difference": 0.0582, "mean_absolute_difference_as_percent_of_the_mean_size": 6.8, "mean_absolute_difference_in_changes_between_members_as_percent_of_their_mean_size": 14.4}, "RPBE against r²SCAN+rVV10": {"on_each_member's_sign": {"agree": 0, "disagree": 19}, "on_each_pair's_order": {"agree": 67, "disagree": 70, "too_close_to_tell": 34}, "mean_difference": 1.35, "mean_absolute_difference_as_percent_of_the_mean_size": 146.7, "mean_absolute_difference_in_changes_between_members_as_percent_of_their_mean_size": 108.4}}}, {"quantity": "the reaction energy, in eV", "methods_and_checks": ["A model of a step in thermal atomic layer etching. Materials and reagents are varied systematically, so this pair needn't be a known or workable etch. A star marks what is bound to the surface. Each gas is the one written molecule, though some would condense or form dimers, as those of Al and Ga do strongly. Plane-wave PAW DFT on slabs in the DFT code, with no zero-point terms. A learned potential proposed the structures, r²SCAN+rVV10 converged them, and any other method is a single point on those. This sort missed our check against the temperatures at which chlorosilanes begin to exchange Cl for F on fluoride powders, which tests only an order. Over 14 cases, the path's highest point over the free reagent in r²SCAN+rVV10 put 16 of 22 like pairs (73%) in the measured order, where the mark was 75% and chance gives 50%. No other reagent or sort of surface was tested. Si(CH₃)₄, which doesn't react, lay above SiCl₄ on 5 of the 5 fluorides that have both values, where the mark was 5 of 6. No single step's measured barrier was found. RPBE has no dispersion term, so can put a state that dispersion binds, as it does a large adsorbed molecule, far too high. The methods' agreement is therefore also counted without it. A search with twice the effort and another seed led DFT to a highest saddle or a product over 0.1 eV lower in 8 of 28 repeated cases (by up to 1.19 eV), and to another sort of outcome in 3. On bare oxides alone, it found a lower one in 4 of 7. "], "members": [{"member": "HfF₄(100)", "note": "F* + Zn(C₂H₅)₂ → C₂H₅* + ZnF(C₂H₅). Its own record lists a doubt.", "r²SCAN+rVV10": 0.86, "HSE06-D3(BJ)": 0.87, "rev-vdW-DF2": 0.94, "RPBE": 1.37, "ωB97M-V": 0.88}, {"member": "InF₃(01-12)", "note": "F* + Zn(C₂H₅)₂ → C₂H₅* + ZnF(C₂H₅). The surface after is in the lowest form that was found with the ligand on that atom, and not the path's own. r²SCAN+rVV10 chose that product, and in RPBE the path's own is lower. Its own record lists a doubt.", "r²SCAN+rVV10": 0.21, "rev-vdW-DF2": 0.02, "RPBE": 0.36, "HSE06-D3(BJ)": 0.17, "ωB97M-V": 0.23}, {"member": "LaF₃(0001)", "note": "F* + Zn(C₂H₅)₂ → C₂H₅* + ZnF(C₂H₅). The surface after is in the lowest form that was found with the ligand on that atom, and not the path's own. Its own record lists a doubt.", "r²SCAN+rVV10": 1.68, "rev-vdW-DF2": 1.68, "RPBE": 2.01, "HSE06-D3(BJ)": 1.63, "ωB97M-V": 1.7}, {"member": "LiF(100)", "note": "F* + Zn(C₂H₅)₂ → C₂H₅* + ZnF(C₂H₅). Its own record lists a doubt.", "r²SCAN+rVV10": 2.53, "HSE06-D3(BJ)": 2.41, "rev-vdW-DF2": 2.52, "RPBE": 2.66, "ωB97M-V": 2.52}, {"member": "ZnF₂(110)", "note": "F* + Zn(C₂H₅)₂ → C₂H₅* + ZnF(C₂H₅).", "r²SCAN+rVV10": 0.85, "HSE06-D3(BJ)": 0.9, "rev-vdW-DF2": 0.72, "RPBE": 1.15, "ωB97M-V": 0.91}, {"member": "amorphous AlF₃", "note": "F* + Zn(C₂H₅)₂ → C₂H₅* + ZnF(C₂H₅). Its own record lists a doubt.", "r²SCAN+rVV10": 0.69, "HSE06-D3(BJ)": 0.63, "rev-vdW-DF2": 0.59, "RPBE": 0.67, "ωB97M-V": 0.64}, {"member": "amorphous AlOF", "note": "F* + Zn(C₂H₅)₂ → C₂H₅* + ZnF(C₂H₅). The surfaces before and after are each in the lowest form that was found with the ligand on that atom, and not the path's own. Any moves count from a rebuilt surface, 0.21 eV below the prepared one in r²SCAN+rVV10, in which the Al atom has 4 F and 2 O as neighbours. An O and an F have also traded sites about 5 Å from that atom, which gives 0.05 eV of that gain. Its own record lists a doubt.", "r²SCAN+rVV10": 0.87, "rev-vdW-DF2": 0.78, "RPBE": 1.04, "HSE06-D3(BJ)": 0.77, "ωB97M-V": 0.8}, {"member": "amorphous Al₂O₃ with 7.2 F per nm²", "note": "F* + Zn(C₂H₅)₂ → C₂H₅* + ZnF(C₂H₅). It's on the prepared surface, which can rebuild to a lower form. The surface after is in the lowest form that was found with the ligand on that atom, and not the path's own. In that form the metal atom has moved by 2.9 Å, and the value includes that. Its own record lists a doubt.", "r²SCAN+rVV10": 0.54, "rev-vdW-DF2": 0.31, "RPBE": 0.26, "HSE06-D3(BJ)": 0.49, "ωB97M-V": 0.38}, {"member": "amorphous HfF₄", "note": "F* + Zn(C₂H₅)₂ → C₂H₅* + ZnF(C₂H₅). Its own record lists a doubt.", "r²SCAN+rVV10": 0.92, "HSE06-D3(BJ)": 0.94, "rev-vdW-DF2": 0.98, "RPBE": 1.38, "ωB97M-V": 0.95}, {"member": "amorphous HfO₂ with 6.7 F per nm²", "note": "F* + Zn(C₂H₅)₂ → C₂H₅* + ZnF(C₂H₅). The whole face can rebuild to a lower form. The surfaces before and after are each in the lowest form that was found with the ligand on that atom, and not the path's own. Any moves count from a rebuilt surface, 0.21 eV below the prepared one in r²SCAN+rVV10, in which the Hf atom has 5 F and 1 O as neighbours. An O and an F beside that atom have traded sites. Its own record lists a doubt.", "r²SCAN+rVV10": 1.09, "rev-vdW-DF2": 1.08, "RPBE": 1.2, "HSE06-D3(BJ)": 1.04, "ωB97M-V": 1.07}, {"member": "fluorinated monoclinic HfO₂(-111), with 18.3 F per nm²", "note": "F* + Zn(C₂H₅)₂ → C₂H₅* + ZnF(C₂H₅). It's on the prepared surface, which can rebuild to a lower form. Its own record lists a doubt.", "r²SCAN+rVV10": 1.08, "HSE06-D3(BJ)": 0.95, "rev-vdW-DF2": 1.05, "RPBE": 1.3, "ωB97M-V": 1.05}, {"member": "fluorinated monoclinic ZrO₂(-111), with 18.0 F per nm²", "note": "F* + Zn(C₂H₅)₂ → C₂H₅* + ZnF(C₂H₅). It's on the prepared surface, which can rebuild to a lower form. Its own record lists a doubt.", "r²SCAN+rVV10": 1.0, "HSE06-D3(BJ)": 0.89, "rev-vdW-DF2": 0.99, "RPBE": 1.27}, {"member": "fluorinated wurtzite ZnO(10-10), with 11.9 F per nm²", "note": "F* + Zn(C₂H₅)₂ → C₂H₅* + ZnF(C₂H₅). It's on the prepared surface, which can rebuild to a lower form. The gap all but closes on the way. The surface after is in the lowest form that was found with the ligand on that atom, and not the path's own. In that form the metal atom has moved by 4.5 Å, and the value includes that. In that form, 1 of the surface's own O has changed site. That state's energy includes this, on which the methods can differ much. Its own record lists a doubt.", "r²SCAN+rVV10": 0.01, "rev-vdW-DF2": -0.11, "RPBE": -0.08, "HSE06-D3(BJ)": 0.09}, {"member": "fluorinated α-Al₂O₃(0001), with 10.2 F per nm²", "note": "F* + Zn(C₂H₅)₂ → C₂H₅* + ZnF(C₂H₅). It's on the prepared surface, which can rebuild to a lower form. Its own record lists a doubt.", "r²SCAN+rVV10": 0.44, "HSE06-D3(BJ)": 0.35, "rev-vdW-DF2": 0.37, "RPBE": 0.57, "ωB97M-V": 0.38}, {"member": "fluorinated α-Al₂O₃(0001), with 15.3 F per nm²", "note": "F* + Zn(C₂H₅)₂ → C₂H₅* + ZnF(C₂H₅). Its own record lists a doubt.", "r²SCAN+rVV10": 1.97, "HSE06-D3(BJ)": 1.83, "rev-vdW-DF2": 1.86, "RPBE": 2.2, "ωB97M-V": 1.9}, {"member": "fluorinated β-Ga₂O₃(010), with 11.6 F per nm²", "note": "F* + Zn(C₂H₅)₂ → C₂H₅* + ZnF(C₂H₅). It's on the prepared surface, which can rebuild to a lower form. The gap all but closes on the way. The surface after is in the lowest form that was found with the ligand on that atom, and not the path's own. In that form, 2 of the surface's own F have gone to new sites, and that state's energy includes this, on which the methods can differ much. Its own record lists a doubt.", "r²SCAN+rVV10": -0.28, "rev-vdW-DF2": -0.53, "RPBE": -0.6, "HSE06-D3(BJ)": -0.53, "ωB97M-V": -0.26}, {"member": "α-AlF₃(01-12) at its fivefold site", "note": "F* + Zn(C₂H₅)₂ → C₂H₅* + ZnF(C₂H₅). The surface after is in the lowest form that was found with the ligand on that atom, and not the path's own. Its own record lists a doubt.", "r²SCAN+rVV10": 1.3, "rev-vdW-DF2": 1.26, "RPBE": 1.65, "HSE06-D3(BJ)": 1.32, "ωB97M-V": 1.29}, {"member": "α-AlF₃(01-12) at its sixfold site", "note": "F* + Zn(C₂H₅)₂ → C₂H₅* + ZnF(C₂H₅). The surface after is in the lowest form that was found with the ligand on that atom, and not the path's own.", "r²SCAN+rVV10": 0.75, "rev-vdW-DF2": 0.71, "RPBE": 1.04, "HSE06-D3(BJ)": 0.74, "ωB97M-V": 0.72}, {"member": "α-AlF₃(01-12) with one added AlF₃ unit", "note": "F* + Zn(C₂H₅)₂ → C₂H₅* + ZnF(C₂H₅). Its own record lists a doubt.", "r²SCAN+rVV10": 0.63, "HSE06-D3(BJ)": 0.57, "rev-vdW-DF2": 0.53, "RPBE": 0.55, "ωB97M-V": 0.59}, {"member": "β-ZrF₄(-111)", "note": "F* + Zn(C₂H₅)₂ → C₂H₅* + ZnF(C₂H₅). The surface after is in the lowest form that was found with the ligand on that atom, and not the path's own. Its own record lists a doubt.", "r²SCAN+rVV10": 1.04, "rev-vdW-DF2": 1.09, "RPBE": 1.35, "HSE06-D3(BJ)": 1.06, "ωB97M-V": 1.09}, {"member": "β-ZrF₄(100)", "note": "F* + Zn(C₂H₅)₂ → C₂H₅* + ZnF(C₂H₅).", "r²SCAN+rVV10": 0.8, "HSE06-D3(BJ)": 0.79, "rev-vdW-DF2": 0.88, "RPBE": 1.3, "ωB97M-V": 0.83}, {"member": "β-ZrF₄(100) with one added ZrF₄ unit", "note": "F* + Zn(C₂H₅)₂ → C₂H₅* + ZnF(C₂H₅). The surfaces before and after are each in the lowest form that was found with the ligand on that atom, and not the path's own. Any moves count from a rebuilt surface, 0.06 eV below the prepared one in r²SCAN+rVV10, in which the Zr atom has 6 F as neighbours. r²SCAN+rVV10 chose those forms, and in rev-vdW-DF2, RPBE and HSE06-D3(BJ) the path's own starting surface is lower. Its own record lists a doubt.", "r²SCAN+rVV10": 0.83, "rev-vdW-DF2": 0.68, "RPBE": 0.37, "HSE06-D3(BJ)": 0.64, "ωB97M-V": 0.9}], "agreement": {"margin": 0.03, "all methods but RPBE": {"on_each_member's_sign": {"agree": 20, "disagree": 1, "too_close_to_tell": 1}, "on_each_pair's_order": {"agree": 210, "disagree": 9, "too_close_to_tell": 12}}, "all methods": {"on_each_member's_sign": {"agree": 20, "disagree": 1, "too_close_to_tell": 1}, "on_each_pair's_order": {"agree": 194, "disagree": 22, "too_close_to_tell": 15}}, "HSE06-D3(BJ) against r²SCAN+rVV10": {"on_each_member's_sign": {"agree": 21, "disagree": 0, "too_close_to_tell": 1}, "on_each_pair's_order": {"agree": 214, "disagree": 3, "too_close_to_tell": 14}, "mean_difference": -0.0573, "mean_absolute_difference_as_percent_of_the_mean_size": 8.1, "mean_absolute_difference_in_changes_between_members_as_percent_of_their_mean_size": 13.9}, "rev-vdW-DF2 against r²SCAN+rVV10": {"on_each_member's_sign": {"agree": 20, "disagree": 0, "too_close_to_tell": 2}, "on_each_pair's_order": {"agree": 216, "disagree": 4, "too_close_to_tell": 11}, "mean_difference": -0.0641, "mean_absolute_difference_as_percent_of_the_mean_size": 9.6, "mean_absolute_difference_in_changes_between_members_as_percent_of_their_mean_size": 16.5}, "ωB97M-V against r²SCAN+rVV10": {"on_each_member's_sign": {"agree": 20, "disagree": 0}, "on_each_pair's_order": {"agree": 178, "disagree": 2, "too_close_to_tell": 10}, "mean_difference": -0.0115, "mean_absolute_difference_as_percent_of_the_mean_size": 4.5, "mean_absolute_difference_in_changes_between_members_as_percent_of_their_mean_size": 9.5}, "RPBE against r²SCAN+rVV10": {"on_each_member's_sign": {"agree": 21, "disagree": 0, "too_close_to_tell": 1}, "on_each_pair's_order": {"agree": 197, "disagree": 18, "too_close_to_tell": 16}, "mean_difference": 0.146, "mean_absolute_difference_as_percent_of_the_mean_size": 28.0, "mean_absolute_difference_in_changes_between_members_as_percent_of_their_mean_size": 44.7}}}]}